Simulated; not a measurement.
{"formula": "MnHfBr6", "space_group": "P-31c", "property": "relaxed structure and formation energy", "method": {"name": "r²SCAN+U+rVV10 (U = 1.7 eV on Mn)", "program": "dft", "known_error": "On oxides and halides with a U in our tests, it missed measured formation enthalpies by 0.03 eV per atom and volumes by 2% on average. Its competing phases and elements may have used any of our builds. Put on one zero, their energies agreed within 0.13 meV per atom in nine of ten, but about one magnetic run in fifty ended in another state."}, "notes": ["A learned potential took the relaxation's first steps, and DFT finished it. No distortion of lower symmetry was looked for, except any that an order of spins or orbitals brings, so the crystal may be unstable against one.", "The values with spin–orbit coupling rest on a further run, with no atom moved and the spins started along c. All the others leave it out.", "The hull is built from a list of measured and predicted phases of these elements, in the same method. Most of those were relaxed by a learned potential and then loosely by DFT, which in a few left the potential's cell as it was.", "The energies of the metals with a U, and of O₂, F₂ and Cl₂, each have a shift that is fitted to measured formation enthalpies.", "Through its 6 Br, Mn shares edges with 3 Hf. Through its 6 Br, Hf shares edges with 3 Mn.", "The formation energy is relative to Mn's fitted energy, hcp Hf and solid Br₂.", "Our list of phases has no other structure of this formula, so none was compared.", "In our tests on five chlorides and bromides, the gap in r²SCAN with a U was up to 1.5 eV too narrow.", "r²SCAN+U+rVV10 can choose the wrong magnetic order, or give one to a crystal that really has none."], "values": {"formation_energy_eV_per_atom": -1.466, "energy_above_hull_meV_per_atom": 0, "band_gap_eV": 3.12, "gap_is_direct": false, "least_direct_gap_eV": 3.15, "density_g_per_cm3": 4.97, "volume_Å3_per_atom": 29.75, "magnetic_order": "antiferromagnetic", "kind_of_order_is_decided_in_this_method": true, "net_moment_μB_per_formula_unit": 0.0, "formation_energy_with_spin_orbit_eV_per_atom": -1.462, "band_gap_with_spin_orbit_eV": 3.02, "dimensions_of_bonding": 2, "is_polar": false, "nearest_neighbours_Å": {"Hf–Br": 2.61, "Mn–Br": 2.68}, "neighbours": {"Mn": "6 Br at 2.68 Å [MnBr₆ octahedron, angles 86 to 92°]", "Hf": "6 Br at 2.61 Å [HfBr₆ octahedron]", "Br": "1 Hf at 2.61 Å and 1 Mn at 2.68 Å (Hf–Br–Mn 93°)"}, "shortest_distances_of_other_pairs_Å": {"Mn–Hf": 3.84}, "lowest_mixture_of_other_formulas": [{"formula": "HfBr4", "space_group": "P2/c", "share_of_atoms": 0.625, "formation_energy_eV_per_atom": -1.57, "structure_is_by_analogy": true}, {"formula": "MnBr2", "space_group": "P-3m1", "share_of_atoms": 0.375, "formation_energy_eV_per_atom": -1.259, "structure_is_from": "the Materials Project"}], "energy_above_that_mixture_meV_per_atom": -12}, "structure": {"cell": {"a": 6.648, "c": 12.437}, "sites": [["Mn", "2a", 0, 0, 0.25], ["Hf", "2c", "1/3", "2/3", 0.25], ["Br", "12i", 0.0189, 0.3418, 0.1277]], "relaxed_in": "r²SCAN+U+rVV10 (U = 1.7 eV on Mn)", "before_relaxation": {"source": "a calculated one, made by putting other elements into a structure from the Materials Project or the Crystallography Open Database and relaxing it with the learned potential PET-OMat", "space_group": "P-31c", "cell": {"a": 6.82, "c": 14.307}, "sites": [["Mn", "2a", 0, 0, 0.25], ["Hf", "2c", "1/3", "2/3", 0.25], ["Br", "12i", 0.0333, 0.3414, 0.143]]}}, "notes_on_the_results": {"notes": ["The lowest orders that were compared lie within 1 meV per magnetic atom of each other, so in this method the crystal would order only below about 10 K, if at all, unless other pairs of spins couple more strongly.", "The strongest bonds, judged by their lengths, form layers, and the shortest contact between those is Br–Br at 3.87 Å.", "Occupations of the d shells' natural orbitals, out of 1 for each spin, with U = 1.7 eV on Mn: Mn, majority 1.00 × 5 and minority 0.10 × 2, 0.02 × 3.", "The band gap is indirect, from a point near k = (0.14, 0.14, 0.17) to M. The least direct gap lies at M. Here k is in the reciprocal axes of the conventional cell."]}, "run_times": {"relaxation_and_ground_state": ["r²SCAN+U+rVV10 single point, 4 runs (16 atoms, spin-polarised): from 10 s (18 k-points, light settings) to 19 s (32 k-points) on 4 vCPUs (AMD EPYC), summing to 55 s.", "r²SCAN+U+rVV10 single point, 10 runs (spin-polarised, light settings): from 8 s (16 atoms, 48 k-points) to 27 s (32 atoms, 24 k-points) on 16 vCPUs, summing to 2.7 min.", "r²SCAN+U+rVV10 relaxation, 4 runs (16 atoms, spin-polarised): from 9 s (32 k-points, 2 steps) to 24 s (32 k-points, 8 steps) on 16 vCPUs (AMD EPYC), summing to 66 s.", "r²SCAN+U+rVV10 single point with band energies, 4 runs (16 atoms, spin-polarised): from 12 s (18 k-points, bands at 8 k-points) to 25 s (108 k-points, bands at 44 k-points) on 16 vCPUs, summing to 82 s.", "r²SCAN+U+rVV10+SOC single point with band energies (16 atoms, 18 k-points, bands at 8 k-points): 20 s on 16 vCPUs (AMD EPYC).", "Together these used 92 vCPU-minutes."]}}